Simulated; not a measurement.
{"formula": "Li2La2Ti3O10", "space_group": "I4/mmm", "property": "Seebeck coefficient against doping and temperature", "of": {"carriers": "holes"}, "method": {"name": "Boltzmann equation at a constant relaxation time, on HSE06's bands with spin–orbit coupling, as our own script fitted them to its levels and r²SCAN's", "program": "The DFT code and BoltzTraP2 26.3.1", "known_error": "In our only tests with gaps over 1 eV in r²SCAN, on three oxides and TiCoSb, whose gaps reach 2.2 eV, it fell short of all 14 measured coefficients, typically by a third. Our checks add no k-points between the lines that a note describes, so a value can occasionally be off by several times what they show, above all where many bands cross near an edge, as in a supercell."}, "notes": ["Each mass is that of one parabolic band with as many holes and the same conductivity or Seebeck coefficient.", "The values without an axis are for grains of all orientations side by side.", "While one sign of carrier conducts, the coefficient depends on how the relaxation time changes with energy, and not on its length. The second set of values has scattering in proportion to the density of states, which in doped crystals missed measurements by more, nearly always falling short, and sometimes had the wrong sign.", "Doping only moves the Fermi level in the static crystal's bands, which is crude at 10²¹ per cm³. Phonon drag and polarons are left out, and whether the crystal can be so doped or so heated isn't calculated.", "The remaining notes are on the crystal's structure and ground state.", "The gap in r²SCAN is typically 20 to 30% too narrow, by our tests."], "caution": "Some of these results are doubtful; see the notes after them.", "structure": {"cell": {"a": 3.851, "c": 26.351}, "sites": [["Li", "4d", 0, 0.5, 0.25], ["La", "4e", 0, 0, 0.4183], ["Ti", "2a", 0, 0, 0], ["Ti", "4e", 0, 0, 0.1591], ["O", "4c", 0, 0.5, 0], ["O", "4e", 0, 0, 0.0731], ["O", "4e", 0, 0, 0.2261], ["O", "8g", 0, 0.5, 0.144]], "relaxed_in": "r²SCAN", "starting_structure": "a calculated one from the Materials Project"}, "values": {"net_doping_per_cm3": [1e+18, 1e+19, 1e+20, 1e+21], "seebeck_coefficient_microvolt_per_K": {"300 K": [728, 530, 337, 169], "600 K": [822, 624, 426, 232], "900 K": [857, 658, 460, 262]}, "seebeck_coefficient_with_scattering_by_density_of_states_microvolt_per_K": {"300 K": [612, 415, 228, 112], "600 K": [766, 568, 373, 200], "900 K": [827, 628, 431, 241]}, "seebeck_coefficient_by_axis_microvolt_per_K": {"a": {"300 K": [736, 538, 344, 171], "600 K": [825, 627, 429, 234], "900 K": [858, 660, 461, 263]}, "c": {"300 K": [648, 451, 263, 137], "600 K": [771, 573, 376, 190], "900 K": [826, 627, 430, 237]}}, "conductivity_over_relaxation_time_1e18_per_ohm_m_s": {"300 K": [0.011, 0.11, 1.1, 10], "600 K": [0.0098, 0.098, 0.98, 9.6], "900 K": [0.0092, 0.092, 0.92, 9.0]}, "conductivity_over_relaxation_time_by_axis_1e18_per_ohm_m_s": {"a": {"300 K": [0.015, 0.15, 1.5, 14], "600 K": [0.014, 0.14, 1.4, 14], "900 K": [0.013, 0.13, 1.3, 13]}, "c": {"300 K": [0.0032, 0.032, 0.29, 1.8], "600 K": [0.0017, 0.017, 0.17, 1.4], "900 K": [0.0013, 0.013, 0.13, 1.2]}}, "fermi_level_below_the_valence_band_top_eV": {"300 K": [-0.14, -0.08, -0.02, 0.05], "600 K": [-0.36, -0.24, -0.12, 0.01], "900 K": [-0.59, -0.41, -0.23, -0.04]}, "conductivity_mass_in_electron_masses": {"300 K": [2.5, 2.5, 2.6, 2.8], "600 K": [2.9, 2.9, 2.9, 2.9], "900 K": [3.1, 3.1, 3.1, 3.1]}, "seebeck_mass_in_electron_masses": {"300 K": [6.1, 6.2, 6.3, 7.3], "600 K": [6.4, 6.4, 6.4, 6.3], "900 K": [5.5, 5.5, 5.5, 5.4]}, "highest_power_factor_over_relaxation_time_1e10_W_per_m_K2_s": {"300 K": 29, "600 K": 52, "900 K": 62}, "doping_at_that_power_factor_per_cm3": {"300 K": 1e+21, "600 K": 1e+21, "900 K": 1e+21}, "seebeck_coefficient_at_that_power_factor_microvolt_per_K": {"300 K": 169, "600 K": 232, "900 K": 262}, "gap_of_these_bands_eV": 3.64}, "ground_state": {"method": "r²SCAN", "program": "dft", "energy_above_hull_meV_per_atom": 15, "magnetic_order": "none"}, "notes_on_the_results": {"notes": ["The bands are r²SCAN's, corrected by a fit to HSE06's own levels at 48 k-points. Near the edges the fit misses a point that is left out of it by about 8 meV, on average.", "The bands have a gap of 3.64 eV, against a gap of 2.57 eV in r²SCAN with spin–orbit coupling. HSE06 places f bands only roughly, so these results would be unreliable if the narrow f bands of La lay near a band edge, which this calculation doesn't tell.", "The sums count the calculated bands' states within 1.2 eV of the band edges, with BoltzTraP2's limit on the Fermi function's argument (fd._FD_XMAX) set to 60. For the second set, our script finds the mean squared velocity at each energy in bins of 0.005 meV, on up to eight randomly shifted k-meshes.", "BoltzTraP2 interpolated the bands from 438 k-points that symmetry leaves distinct, and misses further points near the edges by about 1 meV. The crystal's lattice planes lie up to 13.2 Å apart, so each k-point near a band edge was put on a line of 16 across the zone, at right angles to those planes. As a check, the sums were repeated with lines of half as many, and with a Fourier series that is smoother from one line to the next, each time with other random shifts. That changes the given tables of Seebeck coefficients and conductivities by 2% or less, with a coefficient's size taken as at least 86 μV/K and at most 500.", "The highest power factor is sought among the dopings of 10¹⁷ to 10²¹ per cm³ that give the coefficient the carriers' own sign, and leave the Fermi level within 0.5 eV of the gap. At 300, 600 and 900 K it is still rising at one of those limits."]}, "run_times": {"this_property": ["r²SCAN+SOC single point with band energies, 6 runs (17 atoms, 49 k-points): from 6 s (bands at 4 k-points) to 51 s (bands at 107 k-points) on 16 vCPUs, summing to 99 s.", "Gaussian-process model of a hybrid's correction to the bands, 4 runs: 1 to 2 s each on 4 vCPUs (AMD EPYC), summing to 7 s.", "HSE06+SOC single point with band energies, 3 runs (17 atoms, 25 k-points, light settings): from 82 s to 2.6 min (both of those: bands at 12 k-points) on 16 vCPUs (Intel Xeon), summing to 5.7 min.", "r²SCAN+SOC single point with band energies, 3 runs (17 atoms, 49 k-points): from 94 s (bands at 104 k-points) to 3.3 min (bands at 105 k-points) on 16 vCPUs (Intel Xeon), summing to 7.3 min.", "BoltzTraP2, band interpolation and Boltzmann transport, 3 runs (17 atoms, 14 bands): from 35 s (241 irreducible k-points) to 48 s (438 irreducible k-points) on 4 vCPUs (Intel Xeon), summing to 2.0 min.", "Together these used 4.1 vCPU-hours."]}}